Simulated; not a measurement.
{"formula": "FeSi2", "space_group": "Cmce", "property": "vacancy", "of": {"defect": "Si vacancy", "site": ["Si", "16g", 0.1282, 0.2265, 0.4506], "charge": 0}, "method": {"name": "r²SCAN supercell, relaxed in a fixed cell", "program": "dft", "known_error": "In 25 pure metals the vacancy's energy was 0.3 eV from the measured one on average and up to 1.1 eV off, and five vacancies other than O's in compounds with a gap were 0.2 to 1.1 eV too low; no alloy or metallic compound was checked, and of magnetic compounds only two oxides, whose O vacancies were 0.3 and 0.9 eV too high."}, "notes": ["It is in a supercell of 96 atoms that repeats every 10.9 Å.", "In the compound the chemical potential of Si is at most its element's, and wherever it is lower, the vacancy costs less by as much.", "Only the neutral defect was calculated, though in a crystal with a gap a charged one may cost less.", "An element's sites are numbered in the order in which the structure lists them.", "The remaining notes are on the crystal's structure and ground state.", "In an intermetallic compound, boride, carbide or silicide of a transition metal, the gap in r²SCAN can be too wide as well as too narrow."], "structure": {"cell": {"a": 9.814, "b": 7.704, "c": 7.755}, "sites": [["Fe", "8d", 0.2168, 0, 0], ["Fe", "8f", 0, 0.1932, 0.1878], ["Si", "16g", 0.1267, 0.0444, 0.727], ["Si", "16g", 0.1282, 0.2265, 0.4506]], "relaxed_in": "r²SCAN", "starting_structure": "a measured one from the Crystallography Open Database"}, "values": {"formation_energy_with_its_atom_put_in_its_element_eV": 3.13, "the_same_with_no_atom_moved_eV": 3.31, "element_as": "Si (space group Fd-3m)", "change_of_net_moment_muB": 0.0}, "ground_state": {"method": "r²SCAN", "program": "dft", "energy_above_hull_meV_per_atom": 0, "magnetic_order": "none"}, "notes_on_the_results": {"notes": ["Of the sites that DFT relaxed, the cheapest is Si2.", "Relaxing moves the nearest atoms: 4 Fe by between 0.07 Å inwards and 0.05 Å outwards; 5 Si by under 0.01 Å on average.", "The crystal's gap in r²SCAN is 0.95 eV, and the vacancy leaves 3.0 empty states in it, about 0.4 eV above the valence band (from 0.1 to 0.6 eV in this cell). Further empty levels lie down to about 0.2 eV under the conduction band, and its filled levels lie in the valence band or near it, so any electrons that it frees have gone there.", "A learned potential (PET-OMat) gave DFT its first guesses, and found no other low minimum by pushing the atoms around this vacancy. Also relaxed: Si1, 0.11 eV higher (its largest move is Fe's 0.09 Å)."]}, "run_times": {"this_property": ["The learned potential PET-OMat, relaxations of a supercell with a vacancy (95 atoms, 2 defect positions): 75 s on 16 vCPUs (AMD EPYC).", "r²SCAN relaxation in a fixed cell, 4 runs (16 k-points): from 7.8 min to 25 min (both of those: 95 atoms, 7 steps) on 16 vCPUs (AMD EPYC), summing to 65 min.", "r²SCAN single point, 7 runs (95 atoms): from 92 s (16 k-points) to 59 min (32 k-points, spin-polarised) on 16 vCPUs (AMD EPYC), summing to 2.0 h.", "r²SCAN single point (95 atoms, 16 k-points, spin-polarised): 20 min on 32 vCPUs (AMD EPYC).", "r²SCAN single point (24 atoms, 64 k-points): 17 s on 4 vCPUs (AMD EPYC).", "r²SCAN single point, with its SCF unconverged (95 atoms, 16 k-points, spin-polarised): 41 min on 16 vCPUs (AMD EPYC).", "Together these used 72 vCPU-hours.", "Its runs, timed or not, include those on the perfect crystal, but not any shared ones behind its element's energy."]}}